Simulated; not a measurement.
{"formula": "AgV3O8", "space_group": "C2/m", "property": "band gap", "method": {"name": "HSE06, without phonons or spin–orbit coupling, but for the values that name the coupling", "program": "dft", "known_error": "In our tests on nine compounds of Cu with an early transition metal, HSE06 was usually too wide, by 0.3 eV on average, and in two such oxides of Ag it was within 0.25."}, "notes": ["Coordinates of k are in the reciprocal axes of the conventional cell."], "caution": "The crystal's structure or ground state is in some doubt; see the notes after the results.", "values": {"band_gap_eV": 1.24, "gap_type": "indirect", "valence_top_at": "zone-boundary point k = (1, 0, −0.5)", "conduction_bottom_at": "zone-boundary point k = (0, 0, 0.5)", "least_direct_gap_eV": 1.3, "least_direct_gap_at": "zone-boundary point k = (0, 0, 0.5)", "band_gap_with_spin_orbit_eV": 1.22}, "structure": {"cell": {"a": 8.609, "b": 5.506, "c": 7.072, "beta": 94.82}, "sites": [["Ag", "2a", 0, 0, 0], ["V", "2c", 0, 0, 0.5], ["V", "4i", 0.3432, 0, 0.2831], ["O", "4i", 0.2067, 0, 0.4472], ["O", "4i", 0.2518, 0, 0.0724], ["O", "8j", 0.0419, 0.2363, 0.6879]], "relaxed_in": "r²SCAN", "starting_structure": "a calculated one from the Open Quantum Materials Database"}, "ground_state": {"method": "r²SCAN", "program": "dft", "energy_above_hull_meV_per_atom": 70, "band_gap_eV": 0.43, "magnetic_order": "none"}, "notes_on_the_results": {"notes": ["The gap with spin–orbit coupling is HSE06's, less the 0.02 eV that the coupling takes from the gap in r²SCAN on this structure.", "The remaining notes are on the crystal's structure and ground state.", "The crystal lies 70 meV per atom above another structure of this formula, one from Alexandria in space group P2_1/m."]}, "run_times": {"this_property": ["HSE06 single point with band energies (12 atoms, 108 k-points, bands at 5 k-points): 25 s on 16 vCPUs (AMD EPYC).", "r²SCAN+SOC single point with band energies (12 atoms, 96 k-points, with a search for the band edges over many further k-points): 13 s on 16 vCPUs (AMD EPYC).", "Together these used 10 vCPU-minutes.", "Of these, the runs added for a study of the band edges with spin–orbit coupling (methods run: r²SCAN+SOC) used 3.5 vCPU-minutes.", "A calculation may also rest on runs that weren't added for it."]}}